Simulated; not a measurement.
{"formula": "RbSb", "space_group": "P2_12_12_1", "property": "the band gap as a Kohn–Sham gap plus an explicit derivative discontinuity", "method": {"name": "the GLLB-SC potential, starting from the crystal as relaxed in r²SCAN+rVV10", "program": "GPAW 26.7.0", "run_in": "GLLB-SC", "in_general": "Kuisma and colleagues' potential (2010) models exact exchange, and jumps when an electron is added. It runs self-consistently on the ground state's structure, in any antiferromagnetic order, without spin–orbit coupling. Against measured gaps (Tran and Blaha's list, 2017), at measured cells, ours err by 0.35 eV without bias for 29 common s–p semiconductors. They average 0.8 eV too high for 19 wide-gap insulators, and 0.9 too low for four copper(I) compounds. GPAW gives the levels and the discontinuity, and our own scripts find the band edges. Any check in JDFTx uses pseudopotentials from an atomic solver of our own, since it can't read GPAW's files."}, "structure": {"cell": {"a": 7.188, "b": 7.288, "c": 12.781}, "sites": [["Rb", "4a", 0.0909, 0.101, 0.4177], ["Rb", "4a", 0.1756, 0.3388, 0.7844], ["Sb", "4a", 0.0891, 0.554, 0.533], ["Sb", "4a", 0.177, 0.1694, 0.1214]], "relaxed_in": "r²SCAN+rVV10", "starting_structure": "a measured one from the Crystallography Open Database"}, "values": {"band_gap_in_GLLB-SC_in_eV": 1.47, "excess_of_the_least_direct_gap_over_the_band_gap_in_GLLB-SC_in_eV": 0}, "notes_on_the_results": {"notes": ["Band gap in GLLB-SC, by GPAW, on the structure that r²SCAN+rVV10 gave: 1.47 eV, direct, at Γ.", "The Kohn–Sham levels lie 0.96 eV apart, and the derivative discontinuity raises the empty ones by 0.51 eV.", "Band gap in r²SCAN+rVV10 itself, by our DFT code in the ground state: 0.84 eV, direct, at Γ."]}, "run_times": {"this_calculation": ["GPAW, GLLB-SC ground state and band-edge search (16 atoms, 36 k-points): 15 min on 16 vCPUs (AMD EPYC)."]}}